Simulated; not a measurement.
{"formula": "Na2Sr2NpO6", "space_group": "C2/m", "property": "Mössbauer parameters", "of": {"nucleus": "237Np"}, "method": {"name": "r²SCAN", "program": "dft", "known_error": "In our tests its isomer shifts missed 6 measured ones by 6 mm/s on average, of a range of 92."}, "notes": ["The parameters are for atoms at rest. They are calculated with harder PAW data than usual. Velocities are for the γ ray of 59.54 keV. They are calculated without the U, on the structure and in the magnetic order that r²SCAN+U gave. The coupling is eQVzz, for the ground level's tabulated quadrupole moment Q of +3886 mb (Stone, IAEA, INDC(NDS)-0833, 2021).", "The isomer shift is against NpAl₂, from the density at the nucleus by a straight line that is fitted to the measured shifts of 6 sites. So few sites, of which only one is in a metal, make the known error itself unsure. The one of Np(VI) was missed by 16 mm/s when it was left out of the fit. We haven't compared this nucleus's calculated couplings with measured ones.", "Spin–orbit coupling is left out, which can move the gradients at and beside Np. In our tests it moved some heavy elements' by next to nothing, and Bi's in Bi₂Se₃ by over half.", "The gradients are those of the magnetic state, whose order, uneven filling of the orbitals or slight distortion can give a site a gradient or an asymmetry that the structure's symmetry forbids.", "The line was fitted to shifts from −57 to +35 mm/s, so one outside that range may be further off.", "The remaining notes are on the crystal's structure and ground state.", "The ground state's moments on neptunium are the spins alone, without the orbital moments that spin–orbit coupling brings. The real moments on neptunium, and their order, may be quite different, or they may vanish.", "With spin–orbit coupling a gap in r²SCAN+U is usually too narrow, so it needn't be nearer the real one than the gap without.", "r²SCAN+U can choose the wrong magnetic order, or give one to a crystal that really has none."], "caution": "The crystal's structure or ground state is in some doubt; see the notes after the results.", "values": {"sites": {"Np": {"isomer_shift_mm_per_s": -61, "quadrupole_coupling_mm_per_s": null}}}, "structure": {"cell": {"a": 6.278, "b": 10.617, "c": 5.862, "beta": 106.34}, "sites": [["Na", "4g", 0, 0.1464, 0], ["Sr", "4h", 0, 0.3377, 0.5], ["Np", "2c", 0, 0, 0.5], ["O", "4i", 0.2144, 0, 0.292], ["O", "8j", 0.1882, 0.1463, 0.6982]], "relaxed_in": "r²SCAN+U (U = 1 eV on Np)", "starting_structure": "a calculated one from the Alexandria database"}, "ground_state": {"method": "r²SCAN+U", "program": "dft", "energy_above_hull_meV_per_atom": 86, "magnetic_order": "ferromagnetic", "kind_of_order_is_decided_in_this_method": false}, "notes_on_the_results": {"notes": ["At Np the calculation gives a quadrupole coupling eQVzz of +54.38 mm/s, from Vzz = +27.8 at 65° to its shortest bond (to O) and η = 0.85, with Vzz in 10²¹ V/m².", "No quadrupole coupling is given as a value, since the f shell may be partly filled, and this calculation can't be relied on for which of its orbitals are filled.", "No hyperfine field is given, since at Np it usually comes mostly from the 5f electrons' orbital moment, which needs spin–orbit coupling.", "The remaining notes are on the crystal's structure and ground state.", "The magnetic order is undecided, since the lowest states are too close to rank with confidence.", "The gap depends on the order: in r²SCAN+U and on the same k-points, another state, with opposed spins and no net moment, has a gap that is 0.08 eV wider.", "The electrons with a U may settle in several states, and this is the lowest that a search found in this cell."]}, "run_times": {"this_property": ["r²SCAN single point (11 atoms, 60 k-points, spin-polarised): 33 s on 4 vCPUs (Intel Xeon).", "r²SCAN single point (11 atoms, 192 k-points, spin-polarised): 16 s on 16 vCPUs (Intel Xeon).", "r²SCAN single point with electric field gradients (11 atoms, 192 k-points, spin-polarised, 800 eV cutoff): 40 s on 16 vCPUs (Intel Xeon).", "Together these used 17 vCPU-minutes."]}}